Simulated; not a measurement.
{"formula": "CsFeH3CP2O10", "space_group": "P2_1/c", "property": "effective masses", "method": {"name": "r²SCAN+U+rVV10 without spin–orbit coupling or phonons, as the bare bands' conductivity masses, averaged over each edge's carriers at 300 K", "program": "The DFT code and BoltzTraP2 26.3.1"}, "notes": ["A carrier's mass is the harmonic mean over directions.", "The distance to the next band is the least at one k-point, among the states within 0.1 eV of the edge.", "The moments are held in their order, which a real crystal may have lost at 300 K. Another order, even of nearly the same energy, can halve or double a heavy mass.", "Values are capped at 50 mₑ. A heavier mass is only rough, and the interpolation's noise can make it far too light.", "These masses can depend strongly on the U, and with the same U two codes differed by a quarter in one of our tests. Real carriers in such a crystal may hop as small polarons, which are left out.", "Coordinates of k are in the reciprocal axes of the conventional cell.", "The remaining notes are on the crystal's structure and ground state.", "In our tests on oxides, the gap in r²SCAN with a U missed measured ones by 0.5 eV on average, and was about as often too wide as too narrow.", "r²SCAN+U+rVV10 can choose the wrong magnetic order, or give one to a crystal that really has none."], "caution": "Some of these results are doubtful; see the notes after them.", "structure": {"cell": {"a": 7.948, "b": 10.256, "c": 12.721, "beta": 117.86}, "sites": [["Cs", "4e", 0.1216, 0.1831, 0.1606], ["Fe", "4e", 0.4503, 0.7355, 0.9972], ["H", "4e", 0.0794, 0.7128, 0.1381], ["H", "4e", 0.1509, -0.0053, 0.6077], ["H", "4e", 0.477, 0.022, 0.706], ["C", "4e", 0.3911, 0.0095, 0.9705], ["P", "4e", 0.2066, 0.0219, 0.4551], ["P", "4e", 0.3618, 0.695, 0.7187], ["O", "4e", 0.0043, 0.0704, 0.3761], ["O", "4e", 0.1399, 0.6986, 0.6469], ["O", "4e", 0.222, 0.6227, 0.9317], ["O", "4e", 0.252, 0.0386, 0.5908], ["O", "4e", 0.2927, 0.5914, 0.4549], ["O", "4e", 0.3305, 0.1235, 0.9431], ["O", "4e", 0.3526, 0.1034, 0.4398], ["O", "4e", 0.3978, 0.5435, 0.7264], ["O", "4e", 0.441, 0.7449, 0.341], ["O", "4e", 0.4557, 0.7388, 0.1533]], "relaxed_in": "r²SCAN+U+rVV10 (U = 2.5 eV on Fe)", "starting_structure": "a measured one from the Crystallography Open Database"}, "values": {"electron_mass_mₑ": "over 50", "electron_masses_by_direction_mₑ": {"at 14° from a": "over 50", "along b": "over 50", "at 14° from the normal to the ab plane": "over 50"}, "electron_density_of_states_mass_mₑ": 32, "effective_density_of_conduction_states_at_300_K_per_cm3": 4.6e+21, "conduction_bottom_at": "zone-boundary point k = (0.5, 0, 0)", "distance_to_the_next_conduction_band_of_its_spin_eV": 0.0, "hole_mass_mₑ": 6.1, "hole_masses_by_direction_mₑ": {"along c": 2.2, "along b": 33, "normal to the bc plane": "over 50"}, "hole_density_of_states_mass_mₑ": 11, "effective_density_of_valence_states_at_300_K_per_cm3": 8.9e+20, "valence_top_at": "zone-boundary point k = (0.5, 0, −0.5)", "distance_to_the_next_valence_band_of_its_spin_eV": 0.0}, "ground_state": {"method": "r²SCAN+U+rVV10", "program": "dft", "energy_above_hull_meV_per_atom": 13, "magnetic_order": "antiferromagnetic"}, "notes_on_the_results": {"notes": ["The conduction band comes within 0.02 eV of its bottom at the zone-boundary point k = (0.5, 0, −0.5) too.", "Electrons, whose edge lies at the zone-boundary point k = (0.5, 0, 0): 930 mₑ at 14° from a, 1400 along b and 2300 at 14° from the normal to the ab plane, with a harmonic mean of 1300. Their band comes within 0.02 eV of that edge at the zone-boundary point k = (0.5, 0, −0.5), where the gap counts as direct. Their density-of-states mass, with all bands and valleys, is 32.5 mₑ. Two bands of one spin meet at the edge, to within 5 meV.", "Holes, whose edge lies at the zone-boundary point k = (0.5, 0, −0.5): 2.20 mₑ along c, 33.2 along b and 130 normal to the bc plane, with a harmonic mean of 6.08. Their density-of-states mass, with all bands and valleys, is 10.8 mₑ. At the edge's own wavevector, the next band of its spin lies 0.01 eV lower. Among the states within 0.1 eV of the edge, that vertical distance falls to zero."], "on_the_method": {"known_error": "We have no test on magnets or on bands as narrow as its electrons' and holes', whose masses depend strongly on the functional and the U, and whose real carriers often hop as small polarons."}}, "run_times": {"this_property": ["r²SCAN+U+rVV10 single point with band energies, 8 runs (72 atoms, 40 k-points, spin-polarised): from 58 s (bands at 1 k-point) to 7.7 min (bands at 160 k-points) on 16 vCPUs (AMD EPYC), summing to 41 min.", "BoltzTraP2, band interpolation and Boltzmann transport (72 atoms, 28 bands, 236 irreducible k-points): 7 s on 4 vCPUs (AMD EPYC).", "Together these used 11 vCPU-hours."]}}